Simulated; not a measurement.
{"material": "amorphous Al₀.₈Er₀.₂O₁.₅ on monolayer WSe₂", "family": "amorphous insulators on monolayer channels", "design": {"channel": "WSe2", "host": "Al", "guest": "Er", "share": 0.2, "nitrogen": 0}, "what": "one periodic stack of amorphous Al₀.₈Er₀.₂O₁.₅ and monolayer WSe₂, with two interfaces", "formula": "Al45Er11W12H8O88Se24", "method": "A stack is periodic, with one perfect trigonal prismatic sheet of 12 formula units between the two faces of a film of the insulator. The film was melted and quenched alone by the learned potential PET-MAD, with every mass set to 25 u, and four hydrogens on each face, which extra anions balance (two H₂O in an oxide). Restraints kept it within 21 Å, the anions apart, and each hydrogen on an anion near its face. That potential, with D3's dispersion, laid the sheet on the film and set the stack's height. Then r²SCAN+rVV10 relaxed its atoms for up to about eight steps at Γ, and r²SCAN at one other k-point lined up the sheet and the film's middle by the potentials at their atoms. The insulator's edges are medians over 6 cells of the glass alone, which PET-MAD quenched and r²SCAN relaxed. They are from PBE0 with 1/ε∞ of exact exchange, in one snapshot of PET-MAD's zero-point and 300 K vibrations. The sheet is cut from the 2H crystal, as r²SCAN+rVV10 relaxes that. Its edges are the free sheet's in HSE06, each moved as spin–orbit coupling moves r²SCAN's. The code is our DFT code, but for the crystal, the spin–orbit shifts and the glass's ε∞, which are VASP's.", "check_against_measurements": {"summary": "This method failed its check, against 20 barriers for holes by photoemission on MoS₂ and WS₂ of one or more layers. A change of insulator was 1.31 eV off (root mean square), where 0.5 was allowed and predicting no change gives 1.28. The values were 1.0 eV off, and the worst, one each of TiO₂ and ZnO, 2.5 eV. Three changes of channel on silica were 0.95 eV off, against 0.57. Six conduction edges by internal photoemission were from 0.4 eV too low to 1.4 eV too high. These figures are from before hydrogen was tethered to the anions in the melt. The channel's gap, which the barrier for electrons subtracts, is unchecked, as are the density, the permittivity and the bonds.", "properties": {}}, "known_limit": "Where our DFT code holds a lanthanide's 4f shell in the core, it uses pslibrary's PAW files with an added f projector. That projector was set by agreement with VASP, so a repeat in VASP isn't wholly independent.", "caveats": ["The barriers rest on the dipoles of the film's faces, which the potential and the assumed amount of hydrogen set, and the standard errors leave that out. The potential feels no long-range field, and nothing keeps a film unpolarised. So a stack's barriers are for the film's middle, between faces whose own can differ by 2 eV. An insulator that is grown on a sheet may meet it quite differently, and its screening of the sheet's gap isn't included.", "A stack has a gap if r²SCAN gives it over 0.3 eV at its one k-point. The others are averaged in, and the mean is unsound if they are the majority.", "The learned potential treated Er as Y. DFT has Er with its 4f shell in the core, so the edges leave out any 4f levels.", "By our own rule, a cell is partly crystallised if its cations' strongest Bragg peak is over half a perfect crystal's. Glassy ones have 0.15 to 0.4 of it, and some lie between.", "The hybrid's gaps of these glasses can miss those of real films by about 2 eV either way. Silica's is 9.9 eV against a measured 8.9 (Afanas'ev and Stesmans, 2000).", "The quick quench leaves defects in some films, such as molecules of water, or silicon with under four anions."], "this_stack": {"electron_barrier_ev": 1.747, "hole_barrier_ev": 3.317, "r2scan_gap_at_one_k_point_ev": 2.249}, "mean_of_all_stacks": {"electron_barrier_ev": 1.662, "hole_barrier_ev": 3.405, "percent_with_a_gap": 100.0}, "partly_crystallised": false, "strongest_bragg_peak_of_the_cations": 0.179, "closest_pair_across_without_hydrogen": {"atoms": "Se–O", "angstrom": 2.88}, "hydrogens_on_no_anion": 0, "oxygens_with_two_or_more_hydrogens": 0, "quench_ps": 14.4, "structure_from_learned_potential": {"lattice_angstrom": [[11.424, 0.0, 0.0], [-5.712, 9.894, 0.0], [0.0, 0.0, 25.407]], "sites_fractional": [["W", 0.1706, 0.678, 0.075], ["Se", 0.838, 0.3467, 0.0089], ["Se", 0.8374, 0.346, 0.1398], ["W", 0.3373, 0.0123, 0.0738], ["Se", 0.0046, 0.6782, 0.0096], ["Se", 0.0037, 0.6802, 0.1399], ["W", 0.1699, 0.1793, 0.0731], ["Se", 0.8375, 0.8462, 0.0082], ["Se", 0.8378, 0.8468, 0.1389], ["W", 0.3369, 0.5141, 0.0734], ["Se", 0.0035, 0.1798, 0.0079], ["Se", 0.0047, 0.1796, 0.1391], ["W", 0.5037, 0.8458, 0.0743], ["Se", 0.1703, 0.5134, 0.0082], ["Se", 0.1709, 0.5116, 0.14], ["W", 0.5053, 0.3479, 0.074], ["Se", 0.1718, 0.0124, 0.0078], ["Se", 0.1706, 0.0135, 0.1385], ["W", 0.6714, 0.6792, 0.0739], ["Se", 0.3381, 0.3471, 0.0081], ["Se", 0.3364, 0.3477, 0.1377], ["W", 0.8376, 0.0135, 0.0737], ["Se", 0.505, 0.6801, 0.0087], ["Se", 0.5041, 0.6789, 0.1393], ["W", 0.6713, 0.1803, 0.0741], ["Se", 0.3357, 0.8433, 0.0097], ["Se", 0.3378, 0.8468, 0.1399], ["W", 0.8373, 0.5125, 0.0744], ["Se", 0.5047, 0.1807, 0.0091], ["Se", 0.5037, 0.1802, 0.1392], ["W", 0.0043, 0.8464, 0.0737], ["Se", 0.6717, 0.513, 0.0084], ["Se", 0.6711, 0.513, 0.1395], ["W", 0.0045, 0.3465, 0.074], ["Se", 0.6696, 0.0126, 0.0086], ["Se", 0.671, 0.0134, 0.1393], ["Al", 0.6879, 0.8521, 0.7146], ["O", 0.0714, 0.7163, 0.7206], ["Al", 0.6784, 0.2116, 0.3241], ["Al", 0.9689, 0.7027, 0.4323], ["O", 0.5798, 0.4145, 0.541], ["Al", 0.6771, 0.5773, 0.7746], ["O", 0.1438, 0.3883, 0.5767], ["O", 0.5183, 0.2341, 0.7484], ["Al", 0.5037, 0.6962, 0.3748], ["Al", 0.8814, 0.9932, 0.8021], ["O", 0.6079, 0.0558, 0.3515], ["O", 0.8772, 0.7833, 0.4162], ["O", 0.8598, 0.4725, 0.7129], ["O", 0.5099, 0.7629, 0.8782], ["O", 0.0197, 0.0319, 0.5989], ["O", 0.637, 0.8453, 0.571], ["Al", 0.1937, 0.2088, 0.5158], ["O", 0.1444, 0.3553, 0.7527], ["O", 0.6667, 0.3373, 0.6433], ["Al", 0.3636, 0.721, 0.7], ["O", 0.5436, 0.8241, 0.6772], ["O", 0.8364, 0.853, 0.8396], ["O", 0.4565, 0.8045, 0.4104], ["Al", 0.1552, 0.2063, 0.7444], ["O", 0.4348, 0.6542, 0.309], ["O", 0.4653, 0.9263, 0.586], ["O", 0.0749, 0.8811, 0.7968], ["O", 0.6398, 0.4805, 0.7156], ["Er", 0.6838, 0.6909, 0.5582], ["Al", 0.902, 0.4165, 0.492], ["O", 0.2894, 0.2355, 0.5757], ["O", 0.4499, 0.3896, 0.6529], ["O", 0.0174, 0.1449, 0.5121], ["O", 0.1663, 0.0428, 0.4983], ["O", 0.8637, 0.453, 0.5549], ["Al", 0.9355, 0.7833, 0.8359], ["Al", 0.565, 0.3339, 0.4793], ["Al", 0.4449, 0.3888, 0.5834], ["O", 0.3944, 0.1367, 0.6641], ["O", 0.3577, 0.5439, 0.3987], ["O", 0.7356, 0.3776, 0.4579], ["Al", 0.1502, 0.889, 0.7353], ["O", 0.5359, 0.466, 0.8113], ["Er", 0.0092, 0.3454, 0.8164], ["O", 0.8191, 0.9355, 0.6705], ["O", 0.1636, 0.1904, 0.6744], ["Al", 0.4571, 0.8791, 0.8745], ["Al", 0.2561, 0.5088, 0.3319], ["O", 0.5889, 0.6596, 0.4691], ["Er", 0.2267, 0.6797, 0.4371], ["Al", 0.2849, 0.4925, 0.5402], ["O", 0.1179, 0.9546, 0.6777], ["O", 0.4406, 0.9977, 0.9145], ["O", 0.5189, 0.4916, 0.2451], ["O", 0.8173, 0.2278, 0.7761], ["Er", 0.9447, 0.1954, 0.5871], ["O", 0.0574, 0.072, 0.3222], ["O", 0.3092, 0.194, 0.2306], ["O", 0.7202, 0.2725, 0.8883], ["O", 0.6714, 0.2266, 0.2572], ["O", 0.7288, 0.7734, 0.2732], ["Al", 0.7852, 0.4091, 0.3901], ["Al", 0.5672, 0.6242, 0.2867], ["O", 0.6316, 0.3351, 0.3533], ["Al", 0.6171, 0.9595, 0.3996], ["Al", 0.9508, 0.5879, 0.7612], ["O", 0.3595, 0.2969, 0.3304], ["O", 0.4359, 0.5375, 0.5751], ["Al", 0.2188, 0.6454, 0.8204], ["Er", 0.6715, 0.2462, 0.5645], ["Al", 0.3103, 0.0184, 0.5129], ["O", 0.8929, 0.1318, 0.4123], ["O", 0.6863, 0.6133, 0.6347], ["Er", 0.3599, 0.5041, 0.7889], ["O", 0.5927, 0.0653, 0.7187], ["O", 0.9518, 0.135, 0.8475], ["Al", 0.7692, 0.5184, 0.6618], ["O", 0.0004, 0.6281, 0.4874], ["Al", 0.6694, 0.0697, 0.7789], ["Al", 0.2365, 0.1011, 0.6292], ["O", 0.4785, 0.1664, 0.5036], ["Al", 0.4289, 0.0452, 0.7148], ["O", 0.4949, 0.3918, 0.4313], ["O", 0.6862, 0.8424, 0.383], ["O", 0.9009, 0.5767, 0.3792], ["Al", 0.9887, 0.9554, 0.5321], ["O", 0.9756, 0.293, 0.6615], ["O", 0.2186, 0.5007, 0.846], ["Al", 0.5511, 0.5623, 0.6812], ["O", 0.001, 0.0551, 0.7498], ["Er", 0.4876, 0.843, 0.5094], ["Er", 0.2538, 0.9667, 0.8515], ["O", 0.2023, 0.6042, 0.6696], ["O", 0.917, 0.7725, 0.5437], ["O", 0.0418, 0.5555, 0.8072], ["Er", 0.7899, 0.2591, 0.6924], ["O", 0.8392, 0.2313, 0.5162], ["Er", 0.1968, 0.4118, 0.6616], ["O", 0.1269, 0.3424, 0.3634], ["Al", 0.0597, 0.668, 0.3433], ["O", 0.1478, 0.729, 0.5923], ["Al", 0.9731, 0.6499, 0.5595], ["O", 0.8421, 0.3122, 0.3565], ["Er", 0.9018, 0.879, 0.3353], ["Al", 0.3683, 0.3513, 0.2595], ["Al", 0.5178, 0.3974, 0.3612], ["O", 0.2964, 0.379, 0.4919], ["Al", 0.9953, 0.0105, 0.6725], ["O", 0.6451, 0.6907, 0.7382], ["Al", 0.174, 0.242, 0.3264], ["O", 0.7213, 0.116, 0.6157], ["O", 0.437, 0.1851, 0.8551], ["O", 0.3323, 0.8707, 0.6788], ["O", 0.2842, 0.7949, 0.8554], ["O", 0.3993, 0.5614, 0.7004], ["Al", 0.8467, 0.0914, 0.4773], ["O", 0.5687, 0.0259, 0.8344], ["O", 0.924, 0.6171, 0.6299], ["O", 0.0084, 0.7542, 0.2978], ["O", 0.2963, 0.263, 0.7839], ["O", 0.011, 0.4277, 0.441], ["Al", 0.3028, 0.8782, 0.6091], ["O", 0.3194, 0.6296, 0.5023], ["O", 0.5882, 0.5764, 0.3518], ["Al", 0.972, 0.2992, 0.3932], ["Al", 0.5219, 0.3028, 0.6856], ["O", 0.0404, 0.8084, 0.891], ["Al", 0.4545, 0.2855, 0.8007], ["O", 0.8416, 0.6289, 0.7982], ["O", 0.3097, 0.9819, 0.766], ["O", 0.1238, 0.7792, 0.3979], ["O", 0.2691, 0.9985, 0.5821], ["O", 0.3361, 0.6894, 0.7686], ["Al", 0.0837, 0.6568, 0.6564], ["O", 0.3157, 0.8771, 0.4892], ["Al", 0.7431, 0.7982, 0.4427], ["O", 0.6628, 0.9989, 0.4659], ["Al", 0.6063, 0.9346, 0.6201], ["O", 0.8325, 0.9171, 0.4934], ["O", 0.7269, 0.9544, 0.7712], ["O", 0.2375, 0.3856, 0.2783], ["Al", 0.5554, 0.1432, 0.8792], ["Al", 0.4298, 0.5005, 0.4514], ["O", 0.1664, 0.5998, 0.3418], ["H", 0.3221, 0.1314, 0.2516], ["H", 0.0518, 0.7859, 0.2643], ["H", 0.7499, 0.7933, 0.2362], ["H", 0.6571, 0.1511, 0.236], ["H", 0.0176, 0.7667, 0.9253], ["H", 0.5106, 0.7196, 0.9106], ["H", 0.9434, 0.104, 0.8833], ["H", 0.7382, 0.3467, 0.9111]]}, "structure_after_r2scan": {"lattice_angstrom": [[11.424, 0.0, 0.0], [-5.712, 9.894, 0.0], [0.0, 0.0, 25.407]], "sites_fractional": [["W", 0.1625, 0.6843, 0.0773], ["Se", 0.8298, 0.3522, 0.011], ["Se", 0.8287, 0.3515, 0.1426], ["W", 0.3286, 0.0184, 0.076], ["Se", 0.9959, 0.6841, 0.0117], ["Se", 0.995, 0.6857, 0.1423], ["W", 0.1623, 0.1849, 0.076], ["Se", 0.8284, 0.8519, 0.0104], ["Se", 0.8291, 0.8524, 0.1415], ["W", 0.3288, 0.5199, 0.076], ["Se", 0.9955, 0.1857, 0.0104], ["Se", 0.996, 0.185, 0.142], ["W", 0.4957, 0.8519, 0.0763], ["Se", 0.162, 0.5192, 0.0105], ["Se", 0.1626, 0.5179, 0.1428], ["W", 0.4961, 0.3531, 0.0765], ["Se", 0.163, 0.0188, 0.0098], ["Se", 0.1617, 0.0183, 0.1416], ["W", 0.6621, 0.6844, 0.0763], ["Se", 0.3293, 0.3529, 0.0104], ["Se", 0.3282, 0.3537, 0.1409], ["W", 0.8285, 0.0192, 0.0761], ["Se", 0.496, 0.6855, 0.0105], ["Se", 0.496, 0.6854, 0.1422], ["W", 0.6624, 0.1856, 0.0763], ["Se", 0.327, 0.8493, 0.0114], ["Se", 0.3296, 0.8527, 0.1425], ["W", 0.8281, 0.5176, 0.0766], ["Se", 0.4956, 0.1865, 0.0108], ["Se", 0.4952, 0.1856, 0.1417], ["W", 0.9962, 0.8528, 0.0759], ["Se", 0.6625, 0.5183, 0.0103], ["Se", 0.6629, 0.5184, 0.1423], ["W", 0.9962, 0.3525, 0.0766], ["Se", 0.6617, 0.0187, 0.0103], ["Se", 0.6622, 0.019, 0.142], ["Al", 0.6872, 0.8495, 0.7154], ["O", 0.0705, 0.7144, 0.7195], ["Al", 0.6686, 0.2072, 0.323], ["Al", 0.9713, 0.6896, 0.4326], ["O", 0.5774, 0.4352, 0.5396], ["Al", 0.6761, 0.572, 0.7735], ["O", 0.1383, 0.3902, 0.5749], ["O", 0.5176, 0.2302, 0.7474], ["Al", 0.5187, 0.7022, 0.3752], ["Al", 0.8834, 0.9942, 0.8016], ["O", 0.6109, 0.0581, 0.3555], ["O", 0.8836, 0.7753, 0.4182], ["O", 0.8607, 0.4674, 0.7121], ["O", 0.5172, 0.7705, 0.8832], ["O", 0.0124, 0.028, 0.5955], ["O", 0.6386, 0.8358, 0.5708], ["Al", 0.1938, 0.2094, 0.5146], ["O", 0.145, 0.355, 0.7486], ["O", 0.668, 0.331, 0.6424], ["Al", 0.3647, 0.7166, 0.6986], ["O", 0.5441, 0.82, 0.6769], ["O", 0.8381, 0.8542, 0.8397], ["O", 0.4799, 0.8154, 0.4114], ["Al", 0.1531, 0.2045, 0.7405], ["O", 0.4493, 0.6585, 0.31], ["O", 0.4706, 0.9226, 0.5848], ["O", 0.0744, 0.8807, 0.7951], ["O", 0.6414, 0.4771, 0.7141], ["Er", 0.6862, 0.6825, 0.5574], ["Al", 0.8917, 0.4106, 0.4924], ["O", 0.2875, 0.2336, 0.575], ["O", 0.4521, 0.3865, 0.6514], ["O", 0.022, 0.1571, 0.5078], ["O", 0.1682, 0.0424, 0.4987], ["O", 0.8541, 0.4444, 0.5564], ["Al", 0.9363, 0.7829, 0.8349], ["Al", 0.5693, 0.342, 0.4821], ["Al", 0.4388, 0.3916, 0.5825], ["O", 0.3949, 0.1332, 0.6635], ["O", 0.3672, 0.5499, 0.399], ["O", 0.7315, 0.3787, 0.4594], ["Al", 0.1483, 0.8874, 0.7336], ["O", 0.5323, 0.4615, 0.809], ["Er", 0.0159, 0.3457, 0.8123], ["O", 0.8166, 0.9334, 0.6703], ["O", 0.161, 0.188, 0.6707], ["Al", 0.4618, 0.8828, 0.8744], ["Al", 0.2655, 0.5101, 0.3353], ["O", 0.5938, 0.6616, 0.4703], ["Er", 0.2672, 0.7191, 0.4315], ["Al", 0.2795, 0.4968, 0.5386], ["O", 0.1161, 0.9528, 0.6758], ["O", 0.4354, 0.9966, 0.9132], ["O", 0.525, 0.4887, 0.2479], ["O", 0.8226, 0.2278, 0.7737], ["Er", 0.9481, 0.1955, 0.5857], ["O", 0.0609, 0.0698, 0.3291], ["O", 0.3041, 0.1946, 0.2325], ["O", 0.7075, 0.2781, 0.8887], ["O", 0.6206, 0.2002, 0.2582], ["O", 0.7445, 0.7709, 0.2767], ["Al", 0.8062, 0.3986, 0.3921], ["Al", 0.5789, 0.6237, 0.2887], ["O", 0.6428, 0.3358, 0.3572], ["Al", 0.6548, 0.9793, 0.4013], ["Al", 0.9513, 0.5843, 0.7603], ["O", 0.3682, 0.2976, 0.3341], ["O", 0.4221, 0.5367, 0.5784], ["Al", 0.2232, 0.6411, 0.8188], ["Er", 0.6733, 0.2359, 0.5653], ["Al", 0.3178, 0.024, 0.5136], ["O", 0.8624, 0.113, 0.4086], ["O", 0.6883, 0.6108, 0.6335], ["Er", 0.3567, 0.495, 0.7843], ["O", 0.5957, 0.0643, 0.7177], ["O", 0.9557, 0.139, 0.8456], ["Al", 0.7704, 0.5134, 0.6605], ["O", 0.9968, 0.6116, 0.4883], ["Al", 0.6722, 0.0718, 0.7784], ["Al", 0.2402, 0.0997, 0.6287], ["O", 0.4848, 0.1766, 0.5099], ["Al", 0.4305, 0.041, 0.7138], ["O", 0.4947, 0.3911, 0.4329], ["O", 0.7023, 0.8435, 0.3841], ["O", 0.9079, 0.5711, 0.3779], ["Al", 0.9907, 0.9461, 0.5315], ["O", 0.977, 0.2915, 0.6596], ["O", 0.2214, 0.4943, 0.8423], ["Al", 0.5522, 0.5594, 0.6796], ["O", 0.9996, 0.0545, 0.748], ["Er", 0.4985, 0.8401, 0.5102], ["Er", 0.2541, 0.9574, 0.8487], ["O", 0.2025, 0.6001, 0.6688], ["O", 0.9155, 0.7635, 0.543], ["O", 0.0453, 0.5526, 0.8053], ["Er", 0.7929, 0.2562, 0.6909], ["O", 0.8412, 0.2306, 0.5181], ["Er", 0.1971, 0.4113, 0.6583], ["O", 0.126, 0.3359, 0.368], ["Al", 0.0671, 0.666, 0.3441], ["O", 0.1498, 0.7247, 0.591], ["Al", 0.9712, 0.6403, 0.5594], ["O", 0.8439, 0.3044, 0.3429], ["Er", 0.914, 0.8717, 0.3379], ["Al", 0.3742, 0.3504, 0.2637], ["Al", 0.5299, 0.3981, 0.364], ["O", 0.298, 0.3822, 0.4925], ["Al", 0.9927, 0.0079, 0.6695], ["O", 0.6457, 0.6873, 0.7374], ["Al", 0.1814, 0.2399, 0.3312], ["O", 0.7254, 0.1112, 0.6152], ["O", 0.4233, 0.1764, 0.8526], ["O", 0.3342, 0.8665, 0.677], ["O", 0.2902, 0.7909, 0.8538], ["O", 0.3989, 0.5557, 0.6984], ["Al", 0.8521, 0.0932, 0.4781], ["O", 0.5711, 0.0316, 0.8339], ["O", 0.9262, 0.6142, 0.6295], ["O", 0.0221, 0.7599, 0.2999], ["O", 0.2965, 0.2638, 0.7784], ["O", 0.9507, 0.3916, 0.431], ["Al", 0.3067, 0.8737, 0.6072], ["O", 0.3193, 0.6332, 0.4987], ["O", 0.598, 0.5771, 0.3542], ["Al", 0.9564, 0.2792, 0.3845], ["Al", 0.5235, 0.2995, 0.6844], ["O", 0.0456, 0.8085, 0.8887], ["Al", 0.45, 0.2805, 0.7986], ["O", 0.8422, 0.6274, 0.7971], ["O", 0.3085, 0.9756, 0.764], ["O", 0.1274, 0.7777, 0.3993], ["O", 0.2706, 0.9947, 0.5818], ["O", 0.3389, 0.6844, 0.7669], ["Al", 0.0864, 0.6555, 0.6557], ["O", 0.3331, 0.8896, 0.4875], ["Al", 0.7524, 0.7954, 0.4436], ["O", 0.6689, 0.9987, 0.4713], ["Al", 0.6121, 0.9293, 0.6197], ["O", 0.8429, 0.9191, 0.4927], ["O", 0.726, 0.9524, 0.7721], ["O", 0.2444, 0.3857, 0.2837], ["Al", 0.5471, 0.1439, 0.8786], ["Al", 0.4337, 0.5019, 0.452], ["O", 0.1818, 0.6068, 0.3446], ["H", 0.3381, 0.1371, 0.244], ["H", 0.0372, 0.7655, 0.2625], ["H", 0.7643, 0.7998, 0.2404], ["H", 0.5757, 0.1124, 0.2423], ["H", 0.0253, 0.7691, 0.9233], ["H", 0.6096, 0.7932, 0.8876], ["H", 0.953, 0.1136, 0.8819], ["H", 0.7255, 0.3526, 0.9112]]}, "definitions": "The barrier for holes is the channel's valence edge less the insulator's, and that for electrons is the insulator's conduction edge less the channel's. By our own rule, the glass's valence edge passes over one filled level for every 20 anions, which in oxides usually puts it 0.2 to 0.7 eV under the highest, and with nitrogen can put it further. Its conduction edge passes over up to as many empty levels that are spread over fewer than ten atoms.", "run_times": ["r²SCAN and HSE06 on the channel in our DFT code, 2 runs (3 to 12 atoms): 24 to 45 s each on 16 vCPUs (AMD EPYC, Intel Xeon).", "melt, quench and vibrations of the glass with PET-MAD, 6 runs (115 atoms): 2,138 to 3,420 s each on 4 vCPUs (AMD EPYC).", "r²SCAN relaxation of the glass in our DFT code, 6 runs (115 atoms): 118 to 234 s each on 16 vCPUs (AMD EPYC, Intel Xeon).", "levels of the glass in our DFT code, once with HSE06 and twice with dielectric-dependent PBE0, 6 runs (115 atoms): 159 to 412 s each on 16 vCPUs (AMD EPYC, Intel Xeon).", "melt and quench of the film with PET-MAD, 16 runs (152 atoms): 2,171 to 4,158 s each on 4 vCPUs (AMD EPYC).", "relaxation of the sheet on the film with PET-MAD and D3, 16 runs (188 atoms): 579 to 1,018 s each on 4 vCPUs (AMD EPYC).", "r²SCAN+rVV10 relaxation of the stack in our DFT code, 16 runs (188 atoms): 88 to 176 s each on 16 vCPUs (AMD EPYC, Intel Xeon)."]}